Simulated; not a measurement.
{"formula": "HfZr3Ni2", "space_group": "P4mm", "property": "relaxed structure and formation energy", "method": {"name": "r²SCAN", "program": "dft", "known_error": "On magnetic metals in our tests, it missed measured formation enthalpies by 0.08 eV per atom and volumes by 2% on average. Its competing phases and elements may have used any of our builds. Put on one zero, their energies agreed within 0.13 meV per atom in nine of ten, but about one magnetic run in fifty ended in another state."}, "notes": ["A learned potential took the relaxation's first steps, and DFT finished it. No distortion of lower symmetry was looked for, except any that an order of spins or orbitals brings, so the crystal may be unstable against one.", "The hull is built from a list of measured and predicted phases of these elements, in the same method. Most of those were relaxed by a learned potential and then loosely by DFT, which in a few left the potential's cell as it was.", "In our tests the cohesive energies of 22 transition metals missed by 0.4 eV per atom on average, and a compound carries its elements' errors in proportion.", "The states at the Fermi level are averaged over about 0.1 eV.", "A label such as Zr1 counts that element's sites, in the structure's order.", "The formation energy is relative to hcp Hf, ω-Zr (lower in r²SCAN than its usual form) and ferromagnetic fcc Ni."], "caution": "Some of these results are doubtful; see the notes after them.", "values": {"formation_energy_eV_per_atom": -0.247, "energy_above_hull_meV_per_atom": 72, "cohesive_energy_eV_per_atom": 5.7, "band_gap_eV": 0.0, "states_at_fermi_level_per_eV_per_atom": 0.72, "unenhanced_sommerfeld_coefficient_mJ_per_K2_per_mol_of_atoms": 1.71, "density_g_per_cm3": 8.6, "volume_Å3_per_atom": 18.33, "magnetic_order": "antiferromagnetic", "kind_of_order_is_decided_in_this_method": true, "net_moment_μB_per_formula_unit": 0.0, "dimensions_of_bonding": 3, "is_polar": true, "nearest_neighbours_Å": {"Hf–Ni": 2.74, "Zr–Ni": 2.78}, "neighbours": {"Hf": "4 Ni at 2.74 Å, 5 Zr (4 at 3.09 and 1 at 3.20 Å) and 4 Hf at 3.21 Å", "Zr1": "4 Ni at 2.82 Å, 8 Zr (4 at 3.11 and 4 at 3.21 Å) and 1 Hf at 3.20 Å", "Zr2": "4 Ni at 2.78 Å and 9 Zr (4 at 3.11, 4 at 3.21 and 1 at 3.25 Å)", "Zr3": "4 Ni at 2.81 Å, 4 Hf at 3.09 Å and 5 Zr (4 at 3.21 and 1 at 3.25 Å)", "Ni1": "8 Zr (4 at 2.78 and 4 at 2.81 Å) and 4 Ni at 3.21 Å", "Ni2": "4 Hf at 2.74 Å, 4 Zr at 2.82 Å and 4 Ni at 3.21 Å"}, "lowest_mixture_of_other_formulas": [{"formula": "Zr2Ni", "space_group": "I4/mcm", "share_of_atoms": 0.625, "formation_energy_eV_per_atom": -0.305, "structure_is_from": "the Materials Project"}, {"formula": "HfNi", "space_group": "Cmcm", "share_of_atoms": 0.25, "formation_energy_eV_per_atom": -0.5, "structure_is_from": "the Materials Project"}, {"formula": "HfZr2", "space_group": "P6/mmm", "share_of_atoms": 0.125, "formation_energy_eV_per_atom": -0.03, "structure_is_from": "OQMD"}], "energy_above_that_mixture_meV_per_atom": 72}, "structure": {"cell": {"a": 3.211, "c": 10.667}, "sites": [["Hf", "1a", 0, 0, 0], ["Zr", "1a", 0, 0, 0.3001], ["Zr", "1b", 0.5, 0.5, 0.4998], ["Zr", "1b", 0.5, 0.5, 0.8041], ["Ni", "1a", 0, 0, 0.6496], ["Ni", "1b", 0.5, 0.5, 0.1441]], "relaxed_in": "r²SCAN", "before_relaxation": {"source": "a calculated one from the Open Quantum Materials Database", "space_group": "P4mm", "cell": {"a": 3.23, "c": 10.701}, "sites": [["Hf", "1a", 0, 0, 0], ["Zr", "1a", 0, 0, 0.3004], ["Zr", "1b", 0.5, 0.5, 0.4996], ["Zr", "1b", 0.5, 0.5, 0.8043], ["Ni", "1a", 0, 0, 0.649], ["Ni", "1b", 0.5, 0.5, 0.1436]]}}, "notes_on_the_results": {"notes": ["Another structure of this formula, one from OQMD in space group Fmm2, lies 60 meV per atom below the crystal. That structure has a formation energy of −0.308 eV per atom and 18.2 Å³ per atom, and is listed with 6 atoms in its primitive cell. On its own mesh of k-points, that structure's gap is zero in r²SCAN.", "Only some starts reach its moments, and DFT often gives such a metal moments that the real one lacks, so this one's may not be real.", "Its bands and formation energy have no values with spin–orbit coupling, since the further runs for that didn't find the crystal's magnetic state again. Those runs have no gap, with the coupling or without it."]}, "run_times": {"relaxation_and_ground_state": ["The learned potential PET-OMat, first guess at the structure, which DFT may not use (6 atoms): 6 s on 4 vCPUs (AMD EPYC).", "r²SCAN single point, 10 runs: from 14 s (6 atoms, 288 k-points, light settings) to 68 s (12 atoms, 144 k-points, spin-polarised, light settings) on 4 vCPUs (Intel Xeon), summing to 6.0 min.", "r²SCAN single point, 2 runs (12 atoms, spin-polarised): 16 s (144 k-points, light settings) and 22 s (384 k-points) on 16 vCPUs (AMD EPYC).", "r²SCAN relaxation (6 atoms, 384 k-points, 5 steps): 26 s on 4 vCPUs (Intel Xeon).", "r²SCAN relaxation (12 atoms, 384 k-points, spin-polarised, 4 steps): 38 s on 16 vCPUs (AMD EPYC).", "r²SCAN single point with band energies (12 atoms, 384 k-points, bands at 197 k-points, spin-polarised): 91 s on 16 vCPUs (Intel Xeon).", "r²SCAN single point with density of states (12 atoms, 96 k-points, 768-point k-mesh for the density of states, spin-polarised): 59 s on 16 vCPUs (AMD EPYC).", "r²SCAN+SOC single point with density of states (12 atoms, 96 k-points, 768-point k-mesh for the density of states): 2.2 min on 16 vCPUs (AMD EPYC).", "Together these used 2.0 vCPU-hours."]}}